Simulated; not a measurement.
{"formula": "MnFeIrSi", "space_group": "F-43m", "property": "optical response and colour of a metal", "method": {"name": "r²SCAN", "program": "dft", "known_error": "In our tests on 21 metals, its reflectance near 633 nm missed the measured one by 4 percentage points in the median, but by 19 to 28 in copper, TiN and AuAl₂, and in an earlier test by 38 in VN."}, "notes": ["The spectrum is that of independent particles, without local fields or spin–orbit coupling. The free electrons' damping isn't calculated, but taken as 0.1 eV. The transitions between bands are smeared by 0.1 eV, and their lifetimes, which would smooth peaks and dips, are left out.", "A reflectance is a flat surface's at normal incidence, and the colour is that of its mirror reflection in daylight. They and ε are means over polarisations. The film is free-standing and has that mean ε, and the sunlight is AM1.5G. The sphere is far smaller than the wavelength, and a value for a range is a mean over photon energy. The dip is the lowest clear local minimum from 390 to 750 nm, and its place is only rough.", "These are the figures of the magnetic order that is given, and can change much with that order. The plasma energy and colour can be far off if the moments are false. Its magnetic order, with its orbitals, has less symmetry than the structure, and so adds to any difference between polarisations. Domains, or warmth, would average that part out.", "The lowest plasmon is taken as the first energy at which ε₁ rises through zero with an ε₂ under 2, or under 5 if that zero is sharp. The strongest peak of energy loss can lie far higher. Over 8 eV ε₁ often grazes zero, so the plasmon can be many eV wide, and another zero could have counted. Its energy hasn't been tested against measurement.", "The remaining notes are on the crystal's structure and ground state.", "r²SCAN puts the magnetic metals Cr, Fe and Co too low in energy beside many of their compounds, so one that has been made can seem unstable, most of all where that element is among its competing phases.", "r²SCAN can give a metal moments that are too large, or that the real one lacks, and can choose the wrong order."], "caution": "The crystal's structure or ground state is in some doubt; see the notes after the results.", "values": {"unscreened_plasma_energy_of_free_electrons_eV": 3.4, "polarisation_of_plasmon_and_onset": "in the direction in which the crystal conducts best", "lowest_plasmon_eV": 20.28, "interband_onset_eV": null, "reflectance_percent": {"450 nm": 52, "550 nm": 48, "633 nm": 45, "650 nm": 46}, "permittivity_at_633_nm": {"ε1": 8.3, "ε2": 16}, "dip_in_reflectance": {"wavelength_nm": 620, "reflectance_percent": 45}, "interband_ε2": {"0.5 eV": 28, "0.75 eV": 48, "1 eV": 35, "1.25 eV": 27, "1.5 eV": 20, "2 eV": 16, "3 eV": 20, "5 eV": 11}, "colour_CIELAB": {"L*": 74, "a*": 0, "b*": -4, "C*": 4}, "sunlight_absorbed_by_an_opaque_piece_percent": 47, "daylight_through_a_10_nm_film_percent": 24, "width_of_hyperbolic_range_eV": null, "absorption_of_a_small_sphere_in_water_um2_per_um3": {"400 to 700 nm": 10, "700 to 1350 nm": 5.3}, "mean_interband_ε2_from_800_to_2500_nm": 33}, "structure": {"cell": {"a": 5.826}, "sites": [["Mn", "4a", 0, 0, 0], ["Fe", "4c", 0.25, 0.25, 0.25], ["Ir", "4d", 0.75, 0.75, 0.75], ["Si", "4b", 0.5, 0.5, 0.5]], "relaxed_in": "r²SCAN", "starting_structure": "a calculated one from the Open Quantum Materials Database"}, "ground_state": {"method": "r²SCAN", "program": "dft", "energy_above_hull_meV_per_atom": 128, "magnetic_order": "antiferromagnetic"}, "notes_on_the_results": {"notes": ["The free electrons' plasma energy is 3.40 eV (3.9 at 35° from b, 3.9 at 44° from c and 2.1 at 55° from c). The plasmon is given for light polarised in the direction in which the crystal conducts best. That polarisation's ε₁ first rises through zero at 0.53 eV, but with an ε₂ of 48 that is too damped to count as a plasmon. The lowest zero that is sharp, or has little loss, is the plasmon at 20.28 eV.", "Up to 8 eV, the mean ε₂ of the transitions between bands has local peaks of 48 at 0.8 eV and 24 at 2.8 eV. For light polarised in the direction in which the crystal conducts best, the ε₂ of the transitions between bands is already over 1 at 0.3 eV, the lowest energy that is looked at, so no onset is given. A clear window, in which it stays under 1 just above the plasmon, is looked for only where the plasmon lies under 5 eV.", "The absorption of a small sphere of it in water has no strong, clear peak between 0.5 and 5 eV, but rises to 46 μm² per μm³ by 5 eV. The sphere's plasmon needs ε₁ near −3.5 and a small ε₂.", "From 4.06 eV to 5.24 eV, ε₁ is negative for one polarisation and positive for another, and that is the widest of several such stretches. But to count as hyperbolic it has to be larger in size than ε₂ in both, and no such range is 0.05 eV wide. Within that stretch it comes nearest at 4.68 eV, where ε is −1.8 + 11i at 55° from c and 1.6 + 11i at 41° from c.", "The order of its spins splits polarisations that the structure makes alike, so its contrast between polarisations and any hyperbolic range may owe something to that order, and aren't given as values.", "The remaining notes are on the crystal's structure and ground state.", "In its magnetic order, a distortion strains the crystal by up to 0.7% and shifts atoms by up to 0.04 Å, which is averaged out in the structure that is given."]}, "run_times": {"this_property": ["r²SCAN single point with independent-particle optics (8 atoms, 864 k-points, 116 bands, k·p interpolation between the k-points, spin-polarised): 3.4 min on 4 vCPUs (AMD EPYC)."]}}